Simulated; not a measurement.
{"formula": "Sr2PdAmO6", "space_group": "P2_1/c", "property": "magnetic ground state among collinear orders", "method": {"name": "r²SCAN", "program": "dft", "known_error": "On compounds of Ce, Yb and the actinides in our tests, it told rightly whether a magnet has a net moment or is an antiferromagnet in 29 of 41, and gave moments to 30 of 43 that have no magnetic order."}, "notes": ["The moments are spins alone, and a site's is that within a sphere whose radius is about 0.4 of its atom's shortest bond.", "A label such as O1 counts that element's sites, in the structure's order.", "The values with spin–orbit coupling rest on a further run, with no atom moved and the spins started along c. All the others leave it out.", "The polarisation is averaged over about 0.1 eV.", "Nearly all the compounds of Am from which the hull is built are copies of like elements' compounds, so a missing competing phase is likelier than usual.", "A partly filled 5f shell has several states in r²SCAN, and a calculation can end in one that is up to 0.1 eV per atom above the lowest, with another gap and another ranking of the magnetic orders. In our tests against measurement, r²SCAN bound trivalent americium too weakly, by about 0.8 eV for each Am atom, and tetravalent by 0.4. So it can make americium divalent where it really isn't.", "The moments on americium are the spins alone, without the orbital moment. In trivalent americium, the usual kind, the orbital moment cancels the spin, so americium may really have no moment.", "Without a U, r²SCAN can turn an insulating oxide or halide with moments into a metal.", "r²SCAN can give a metal moments that are too large, or that the real one lacks, and can choose the wrong order."], "caution": "Some of these results are doubtful; see the notes after them.", "values": {"magnetic_order": "ferromagnetic", "kind_of_order_is_decided_in_this_method": true, "net_moment_μB_per_formula_unit": 5.0, "magnetisation_T": 0.42, "site_moments_μB": {"Pd": 0.11, "Am": 4.45, "O1": -0.04, "O3": -0.04}, "spin_polarisation_at_fermi_level_percent": 100, "whole_band_gap_of_the_insulating_spin_eV": 2.07, "with_spin_orbit": {"sizes_of_spin_moments_μB": {"Am": 4.23}, "net_spin_moment_μB_per_formula_unit": 4.83}, "without_it_on_the_same_k_points": {"sizes_of_spin_moments_μB": {"Am": 4.45}, "net_spin_moment_μB_per_formula_unit": 5.0}, "list_of_orders": [{"order": "parallel spins", "energy_meV_per_magnetic_atom": 0}, {"order": "spins opposed in half of the Am–Am pairs at 5.76 Å, all at 5.80 Å and all at 5.85 Å", "energy_meV_per_magnetic_atom": 8.2}, {"order": "spins opposed in all of the Am–Am pairs at 5.76 Å, none at 5.80 Å and none at 5.85 Å", "energy_meV_per_magnetic_atom": 11.2}, {"order": "spins opposed in half of the Am–Am pairs at 5.76 Å, none at 5.80 Å and none at 5.85 Å", "energy_meV_per_magnetic_atom": 16.8}]}, "structure": {"cell": {"a": 5.8, "b": 5.85, "c": 9.92, "beta": 124.96}, "sites": [["Sr", "4e", 0.2387, 0.0362, 0.7479], ["Pd", "2a", 0, 0, 0], ["Am", "2d", 0.5, 0, 0.5], ["O", "4e", 0.1642, 0.2225, 0.4604], ["O", "4e", 0.234, 0.707, 0.4604], ["O", "4e", 0.3177, 0.0192, 0.2407]], "relaxed_in": "r²SCAN", "starting_structure": "a guess, made by putting other elements into another crystal's structure, with its cell estimated from like compounds, by learned potentials and a fit to DFT's volumes"}, "ground_state": {"method": "r²SCAN", "program": "dft", "energy_above_hull_meV_per_atom": 12}, "notes_on_the_results": {"notes": ["By their coarse meshes of k-points, the list's energies can be several meV off.", "This is the lowest state found from nine collinear starts. The list's distances and energies, per Am, are from rougher runs with fewer k-points, on the structure relaxed from parallel spins. With the two compared states relaxed and with the full k-points, the best other state lies 7.4 meV per Am higher. The list leaves out further states, from +19.4 up.", "It is a half-metal, with its gap in the minority spin. r²SCAN puts the filled 5f levels of americium too high and the empty ones too low, which can close a gap, and then makes its magnetic order and spin polarisation unreliable."]}}